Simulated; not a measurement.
{"formula": "ScInS3", "space_group": "Cmc2_1", "property": "lattice thermal conductivity", "of": {"temperature_K": 600}, "method": {"name": "the phonons' Boltzmann equation with three-phonon, four-phonon and isotope scattering, and wave-like tunnelling between branches, on forces from r²SCAN+rVV10", "program": "The DFT code, phono3py 4.13 and FourPhonon 1.3, with our own scripts for the force constants", "known_error": "In our test of r²SCAN+rVV10 near 300 K on 14 crystals of layers or chains, and none of molecules, it was typically a factor of 1.4 from the measured value, and mostly too high."}, "notes": ["The crystal is taken as perfectly ordered, and any mixing of its elements on one kind of site, as in a solid solution, would usually lower the conductivity, and greatly if their masses differ widely.", "The conductivity is a mean over directions, for the perfect lattice as it is at 0 K, whether or not that survives to this temperature.", "The force constants were fitted to the forces in 142 randomly displaced supercells, with Born charges found by perturbation theory with r²SCAN.", "Across weak bonds the value is the least sure: in three layered crystals, other random supercells moved it by 11 to 24%, and the ratio of the best direction to the worst by up to 37%.", "The strongest bonds set the cubic forces' share, which says little of a loosely held atom.", "The carriers' medians are weighted by the heat that each mode carries, and that of the free path needn't be the product of the other two. These medians follow whichever modes still carry the heat, so more scattering can raise them.", "The carriers' speed along a direction is only its part that way, and the figures that name no direction are of the mean.", "Branches are counted from the lowest at each wavevector.", "The phonons' mesh has 918 wavevectors, and a listed mode's share of the heat is that of all its equivalent wavevectors together. The modes nearest Γ also stand for the longer waves that the mesh misses, so their shares, and those of the lowest frequencies, depend on the mesh. The four-phonon rates are sampled at random, so the lifetime and share of a mode that is scattered mostly that way can be far off.", "Tunnelling between branches is in the conductivity, and is left out of the shares of the heat and of the medians.", "The grains' walls are taken to scatter every phonon. The values by axis within one grain have the bulk crystal's tunnelling.", "An element's sites are numbered in the order in which the structure lists them.", "Wavevectors q are in the reciprocal axes of the conventional cell. After ≡ comes the shortest equivalent one.", "The remaining notes are on the crystal's structure and ground state.", "The gap in r²SCAN+rVV10 is typically 20 to 30% too narrow, by our tests."], "caution": "Some of these results are doubtful; see the notes after them.", "structure": {"cell": {"a": 3.87, "b": 19.009, "c": 6.332}, "sites": [["Sc", "4a", 0, 0.1698, 0], ["In", "4a", 0, 0.3897, 0.0615], ["S", "4a", 0, 0.0602, 0.7466], ["S", "4a", 0, 0.2738, 0.2669], ["S", "4a", 0, 0.3924, 0.682]], "relaxed_in": "r²SCAN+rVV10", "starting_structure": "a calculated one from the Alexandria database"}, "values": {"conductivity_W_per_m_K": 2.4, "conductivity_by_axis_W_per_m_K": {"a": 3.7, "b": 0.73, "c": 2.7}, "isotopically_pure_conductivity_W_per_m_K": 2.4, "conductivity_in_100_nm_grains_W_per_m_K": 1.7, "conductivity_by_axis_within_one_100_nm_grain_W_per_m_K": {"a": 2.8, "b": 0.45, "c": 2.0}, "frequency_below_which_heat_is_carried_in_100_nm_grains_cm-1": {"50%": 59, "90%": 130}, "percent_of_heat_by_the_lowest_three_branches_in_100_nm_grains": 53, "lattice_thermal_diffusivity_mm2_per_s": 1.4, "isochoric_heat_capacity_MJ_per_m3_K": 1.73, "heat_carriers": {"median_free_path_nm": 25, "median_speed_km_per_s": 2.2, "median_lifetime_ps": 8.0, "percent_of_heat_capacity_that_carries_half_the_heat": 0.99}, "heat_carriers_along_the_best_direction": {"median_speed_km_per_s": 1.9, "median_lifetime_ps": 6.6, "percent_of_heat_capacity_that_carries_half_the_heat": 1.1}, "heat_carriers_along_the_worst_direction": {"median_speed_km_per_s": 1.7, "median_lifetime_ps": 33, "percent_of_heat_capacity_that_carries_half_the_heat": 0.05}, "frequency_below_which_heat_is_carried_cm-1": {"50%": 42, "90%": 107}, "percent_of_heat_by_frequency_cm-1": {"0 to 20": 16, "20 to 40": 32, "40 to 60": 15, "60 to 80": 18, "80 to 100": 8, "100 to 120": 3, "120 to 140": 1, "140 to 160": 1, "160 to 180": 1, "over 180": 5}, "percent_of_heat_by_branch": {"1": 19, "2": 22, "3": 23, "4": 7, "5": 7, "6": 9, "7 to 30": 13}, "modes_that_carry_the_most_heat": [{"branch": 3, "at": "q = (1/17, 0, 0)", "equivalent_wavevectors": 2, "frequency_cm-1": 27, "speed_km_per_s": 5.2, "lifetime_ps": 31, "percent_of_heat": 2.4}, {"branch": 3, "at": "q = (0, 1/3, 1/9)", "equivalent_wavevectors": 4, "frequency_cm-1": 34, "speed_km_per_s": 4.7, "lifetime_ps": 18, "percent_of_heat": 2.4}, {"branch": 2, "at": "q = (1/17, 1/3, 1/9)", "equivalent_wavevectors": 8, "frequency_cm-1": 26, "speed_km_per_s": 2.9, "lifetime_ps": 28, "percent_of_heat": 2.3}, {"branch": 2, "at": "q = (1/17, 0, 0)", "equivalent_wavevectors": 2, "frequency_cm-1": 14, "speed_km_per_s": 2.8, "lifetime_ps": 97, "percent_of_heat": 2.3}, {"branch": 2, "at": "q = (0, 0, 1/9)", "equivalent_wavevectors": 2, "frequency_cm-1": 16, "speed_km_per_s": 2.6, "lifetime_ps": 80, "percent_of_heat": 1.9}, {"branch": 3, "at": "q = (1/17, 1/3, 0)", "equivalent_wavevectors": 4, "frequency_cm-1": 31, "speed_km_per_s": 4.4, "lifetime_ps": 16, "percent_of_heat": 1.8}, {"branch": 2, "at": "q = (1/17, 0, 1/9)", "equivalent_wavevectors": 4, "frequency_cm-1": 24, "speed_km_per_s": 3.0, "lifetime_ps": 34, "percent_of_heat": 1.8}, {"branch": 3, "at": "q = (0, 0, 1/9)", "equivalent_wavevectors": 2, "frequency_cm-1": 33, "speed_km_per_s": 5.2, "lifetime_ps": 18, "percent_of_heat": 1.8}], "heat_capacity_weighted_anharmonic_linewidth_percent_of_frequency": 4.2, "cubic_forces_at_classical_thermal_displacements_percent_of_harmonic": 28, "four_phonon_percent_of_heat_carrying_phonons_scattering": 19, "tunnelling_percent_of_conductivity": 8}, "ground_state": {"method": "r²SCAN+rVV10", "program": "dft", "energy_above_hull_meV_per_atom": 52, "magnetic_order": "none"}, "notes_on_the_results": {"notes": ["The conductivity would be 25% higher without four-phonon scattering, and 2% lower in the relaxation-time approximation.", "Our own correction for the longest sound waves, which phono3py's mesh samples poorly, gives 11% of the conductivity.", "Tunnelling isn't calculated again for the mean values without four-phonon scattering, with one isotope of each element and in grains, but is held at 0.18 W/(m K).", "By the fitted force constants, the lowest optical mode at Γ is 45 cm⁻¹, moving the atoms mostly along b, with 76% of its kinetic energy on In and 22% on S (11% on S2); and the lowest mode of the waves that double the cell, at the zone-boundary point q = (1, 0, 0) ≡ (0, 1, 0), is 17 cm⁻¹, moving the atoms mostly along c, with 45% of its kinetic energy on In, 37% on S (13% on S3 and 12% on S2) and 18% on Sc. Under 40 cm⁻¹ the fit can be off by tens of cm⁻¹, and can hide a weak instability.", "At 600 K its phonons are strongly damped. Heat then also shifts their frequencies, which is left out, and can change the value by a third or more.", "A separate calculation of its harmonic spectrum, by frozen waves, found no imaginary mode at its own wavevectors."]}, "run_times": {"this_property": ["Drawing of randomly displaced supercells: 1 s on 4 vCPUs (Intel Xeon).", "r²SCAN+rVV10 single point, 146 runs: from 8 s (30 atoms, 12 k-points) to 33 s (50 atoms, 24 k-points) on 16 vCPUs, summing to 31 min.", "r²SCAN DFPT permittivity and Born charges with their ground state (10 atoms, 60 k-points, further k-points of its own for the field's response): 79 s on 4 vCPUs (Intel Xeon Platinum 8375C).", "phono3py and FourPhonon, phonon Boltzmann transport with three-phonon scattering and randomly sampled four-phonon processes, after a fit of force constants to given forces (10 atoms, 918 three-phonon q-points): 3.1 min on 16 vCPUs (Intel Xeon).", "Together these used 9.1 vCPU-hours."]}}